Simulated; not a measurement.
{"formula": "Ba3La4O9", "space_group": "R3", "property": "band gap", "method": {"name": "HSE06, without phonons or spin–orbit coupling, but for the values that name the coupling", "program": "dft"}, "values": {"band_gap_eV": 4.38, "gap_type": "direct", "valence_top_at": "Γ", "conduction_bottom_at": "Γ", "least_direct_gap_eV": 4.38, "band_gap_with_spin_orbit_eV": 4.33}, "structure": {"cell": {"a": 6.364, "c": 27.08}, "sites": [["Ba", "3a", 0, 0, 0], ["Ba", "3a", 0, 0, 0.1722], ["Ba", "3a", 0, 0, 0.5729], ["La", "3a", 0, 0, 0.305], ["La", "3a", 0, 0, 0.4324], ["La", "3a", 0, 0, 0.7401], ["La", "3a", 0, 0, 0.8691], ["O", "9b", 0.0183, 0.6154, 0.0333], ["O", "9b", 0.0732, 0.3376, 0.92], ["O", "9b", 0.0776, 0.7357, 0.4791]], "relaxed_in": "r²SCAN", "starting_structure": "a calculated one from the Alexandria database"}, "ground_state": {"method": "r²SCAN", "program": "dft", "energy_above_hull_meV_per_atom": 55, "band_gap_eV": 3.33, "magnetic_order": "none"}, "notes_on_the_results": {"notes": ["The gap with spin–orbit coupling is HSE06's, less the 0.05 eV that the coupling takes from the gap in r²SCAN on this structure."], "on_the_method": {"known_error": "In our tests on crystals other than halides to which it gave 4 to 6 eV, HSE06 missed 14 measured band gaps by 0.4 eV on average, nearly always too narrow, and 28 edges of absorption by as much, either way."}}, "run_times": {"this_property": ["HSE06 single point with band energies (16 atoms, 25 k-points, bands at 2 k-points): 17 s on 16 vCPUs (AMD EPYC).", "r²SCAN+SOC single point with band energies (16 atoms, 32 k-points, with a search for the band edges over many further k-points): 56 s on 16 vCPUs (AMD EPYC).", "Together these used 19 vCPU-minutes.", "Of these, the runs added for a study of the band edges with spin–orbit coupling (methods run: r²SCAN+SOC) used 15 vCPU-minutes.", "A calculation may also rest on runs that weren't added for it."]}}